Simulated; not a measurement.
{"formula": "Sr2Pd4Bi3Sb", "space_group": "P-4m2", "property": "optical response and colour of a metal", "method": {"name": "r²SCAN+rVV10", "program": "dft", "known_error": "In our tests on 21 metals, its reflectance near 633 nm missed the measured one by 4 percentage points in the median, but by 19 to 28 in copper, TiN and AuAl₂, and in an earlier test by 38 in VN."}, "notes": ["The spectrum is that of independent particles, without local fields or spin–orbit coupling. The free electrons' damping isn't calculated, but taken as 0.1 eV. The transitions between bands are smeared by 0.1 eV, and their lifetimes, which would smooth peaks and dips, are left out.", "A reflectance is a flat surface's at normal incidence, and the colour is that of its mirror reflection in daylight. They and ε are means over polarisations. The film is free-standing and has that mean ε, and the sunlight is AM1.5G. The sphere is far smaller than the wavelength, and a value for a range is a mean over photon energy. The dip is the lowest clear local minimum from 390 to 750 nm, and its place is only rough.", "The lowest plasmon is taken as the first energy at which ε₁ rises through zero with an ε₂ under 2, or under 5 if that zero is sharp. The strongest peak of energy loss can lie far higher. Over 8 eV ε₁ often grazes zero, so the plasmon can be many eV wide, and another zero could have counted. Its energy hasn't been tested against measurement."], "values": {"unscreened_plasma_energy_of_free_electrons_eV": 3.77, "least_unscreened_plasma_energy_over_polarisations_eV": 2.14, "polarisation_of_plasmon_and_onset": "across c", "lowest_plasmon_eV": 10.97, "interband_onset_eV": null, "reflectance_percent": {"450 nm": 33, "550 nm": 44, "633 nm": 61, "650 nm": 62}, "permittivity_at_633_nm": {"ε1": -6.5, "ε2": 8.0}, "dip_in_reflectance": {"wavelength_nm": 490, "reflectance_percent": 28}, "interband_ε2": {"0.5 eV": 103, "0.75 eV": 48, "1 eV": 29, "1.25 eV": 22, "1.5 eV": 14, "2 eV": 7.4, "3 eV": 8.3, "5 eV": 7.5}, "plasmonic_quality_−ε1/ε2_at_633_nm": 0.81, "colour_CIELAB": {"L*": 73, "a*": 14, "b*": 17, "C*": 22}, "sunlight_absorbed_by_an_opaque_piece_percent": 40, "daylight_through_a_10_nm_film_percent": 55, "width_of_hyperbolic_range_eV": 0.0, "absorption_of_a_small_sphere_in_water_um2_per_um3": {"400 to 700 nm": 27, "700 to 1350 nm": 6.1}, "mean_interband_ε2_from_800_to_2500_nm": 38}, "structure": {"cell": {"a": 4.793, "c": 10.748}, "sites": [["Sr", "2g", 0, 0.5, 0.2416], ["Pd", "1a", 0, 0, 0], ["Pd", "1b", 0.5, 0.5, 0], ["Pd", "2g", 0, 0.5, 0.6223], ["Bi", "1c", 0.5, 0.5, 0.5], ["Bi", "2g", 0, 0.5, 0.8736], ["Sb", "1d", 0, 0, 0.5]], "relaxed_in": "r²SCAN+rVV10", "starting_structure": "a calculated one from the Alexandria database"}, "ground_state": {"method": "r²SCAN+rVV10", "program": "dft", "energy_above_hull_meV_per_atom": 21, "magnetic_order": "none"}, "notes_on_the_results": {"notes": ["The free electrons' plasma energy is 3.77 eV (4.4 across c and 2.1 along c). The plasmon is given for light polarised across c, where the crystal conducts best. That polarisation's ε₁ first rises through zero at 2.35 eV, but with an ε₂ of 5.0 that is too damped to count as a plasmon. With such a loss a zero counts only if its width is under a fifth of its energy, and this one's width is 0.53 eV. The lowest zero that is sharp, or has little loss, is the plasmon at 10.97 eV.", "Up to 8 eV, the mean ε₂ of the transitions between bands has local peaks of 8.7 at 3.2 eV and 6.0 at 6.8 eV. For light polarised across c, the ε₂ of the transitions between bands is already over 1 at 0.3 eV, the lowest energy that is looked at, so no onset is given. A clear window, in which it stays under 1 just above the plasmon, is looked for only where the plasmon lies under 5 eV.", "At 633 nm, depending on the polarisation, it reflects 62% across c and 60% along c, a contrast of 2 points.", "Between 0.5 and 5 eV, a small sphere of it in water absorbs with its most prominent peak at 2.27 eV, where its cross-section for each volume is 42 μm² per μm³ and ε is −3.4 + 5.3i for the polarisation that absorbs most. By 5 eV that cross-section has risen further, to 61. The sphere's plasmon needs ε₁ near −3.5 and a small ε₂.", "From 4.42 eV to 5.06 eV, ε₁ is negative for one polarisation and positive for another, and that is the widest of several such stretches. But to count as hyperbolic it has to be larger in size than ε₂ in both, and no such range is 0.05 eV wide. Within that stretch it comes nearest at 4.97 eV, where ε is −0.65 + 7.2i across c and 0.78 + 8.2i along c."]}, "run_times": {"this_property": ["r²SCAN+rVV10 single point with independent-particle optics (10 atoms, 256 k-points, 128-point k-mesh for the optics, 177 bands, k·p interpolation between the k-points): 2.5 min on 4 vCPUs (AMD EPYC)."]}}